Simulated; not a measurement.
{"formula": "Sr2(VO)3(SeO3)5", "space_group": "Pnma", "property": "a calculation that gave no result", "of": "relaxed structure and ground state", "method": {"name": "optB86b-vdW", "program": "VASP 6.6.1", "in_general": "The crystal is relaxed with density functional theory in VASP, a plane-wave PAW code, using optB86b-vdW, a nonlocal van der Waals functional, with spin. DFT starts from a learned potential's guess (PET-MAD or PET-OMat) where that lies near the starting structure, and from the starting structure too where the guess goes far. A few collinear magnetic orders are tried wherever a moment survives, and the relaxation keeps the starting symmetry unless such an order lowers it. All this is at 0 K, for perfectly ordered crystals, without zero-point energy, spin–orbit coupling or a Hubbard U. VASP gives the energies, forces and stresses, and our own optimiser moves the atoms and the cell, with the stress corrected for the finite cutoff."}, "notes": ["Its times may leave out other runs that it had begun."], "structure": {"relaxed_in": null, "starting_structure": "a measured one from the Crystallography Open Database", "before_relaxation": {"space_group": "Pnma", "cell": {"a": 16.921, "b": 10.644, "c": 9.059}, "sites": [["Sr", "4c", 0.191, 0.25, 0.1143], ["Sr", "4c", 0.2824, 0.25, 0.6449], ["V", "4c", 0.4794, 0.25, 0.5207], ["V", "8d", 0.1593, 0.5076, 0.4694], ["Se", "4c", 0.0628, 0.25, 0.6036], ["Se", "8d", 0.0471, 0.0187, 0.1825], ["Se", "8d", 0.1854, 0.5195, 0.8214], ["O", "4c", 0.044, 0.25, 0.7813], ["O", "4c", 0.4323, 0.25, 0.368], ["O", "8d", 0.0604, 0.1154, 0.0331], ["O", "8d", 0.0889, 0.6065, 0.4646], ["O", "8d", 0.0898, 0.6157, 0.1191], ["O", "8d", 0.1215, 0.0827, 0.2831], ["O", "8d", 0.1302, 0.1305, 0.6005], ["O", "8d", 0.2172, 0.5653, 0.6505], ["O", "8d", 0.2394, 0.6199, 0.9219], ["O", "8d", 0.2482, 0.1059, 0.8604]]}}, "notes_on_the_results": {"notes": ["It was stopped before it finished."]}, "run_times": {"this_calculation": ["The learned potential PET-OMat, first guess at the structure, which DFT may not use (112 atoms): 34 s on 4 vCPUs (AMD EPYC).", "VASP, optB86b-vdW single point, 12 runs (112 atoms): from 22 min (8 k-points, light settings) to 3.6 h (32 k-points, spin-polarised) on 32 vCPUs, summing to 18 h.", "The learned potential PET-OMat, finite-difference Hessian to precondition DFT's relaxation (112 atoms): 56 s on 4 vCPUs (AMD EPYC).", "VASP, optB86b-vdW relaxation (112 atoms, 8 k-points, spin-polarised, 8 steps): 7.7 h on 32 vCPUs (Intel Xeon).", "VASP, optB86b-vdW single point with band energies, unfinished (112 atoms, 18 k-points, spin-polarised): 10 h on 32 vCPUs (AMD EPYC).", "Together these used 1148 vCPU-hours."]}}